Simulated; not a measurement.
{"material": "amorphous SiO₂/largely crystalline HfO₂ with an oxide layer of 50% In and 50% Ti", "family": "dipole layers between amorphous silica and largely crystalline hafnia", "design": {"dopant": "In", "codopant": "Ti", "share": 50}, "added_cations_1e14_per_cm2": {"In": 3.63, "Ti": 3.63}, "method": "Learned potentials made this structure. NEP89 quenched the two films, and PET-MAD relaxed them, and then, with every mass set to 25 u, melted the middle of the stack at 5000 K, held it at 3200 K for 4.5 ps, cooled it to 1400 K in 9 ps and then to 100 K, and relaxed it. r²SCAN at 500 eV (PAW, Γ point, dipole correction) then relaxed it for up to 12 steps, towards 0.12 eV/Å. Atoms tagged 0 stayed where the potentials put them, and those tagged 2 moved as one body. The undoped stacks' and crystalline oxides' values were calculated beforehand in the DFT code, with the same PAW files. A threshold shift is the vacuum step of a blank, which is the same stack with a layer of HfO₂, less this stack's.", "check_against_measurements": "This method missed its check: for six elements, differences between mean shifts were 0.32 V off, where 0.25 was allowed and predicting no change gives 0.44. That supports a large change's direction, and not its size. The other quantities are unchecked. No measured shift was compared for In. Measured with Ti alone, in other stacks: about +0.25 V for 1 nm of its oxide (Maeng et al., Applied Physics Letters 96, 082905, 2010).", "limits": "There is no silicon channel, gate metal or fixed charge, and the layer was put at the interface by hand. The potentials have no explicit long-range electrostatics. PET-MAD's energies favour large dipoles more than r²SCAN's do, so it probably exaggerates differences between layers. The slab's free faces can set its gap. The melt's height is fixed by an assumed volume for each oxide, which the added thickness mostly repeats.", "note": "This is one small glass. Its step scatters from glass to glass by 0.6 to 1.2 V, depending on the layer, so only the mean of many is a prediction. A state's shares are as the DFT code divides it among the atoms, and another division would give other shares.", "zero_of_the_shifts": "The blank only adds HfO₂ to HfO₂, which should shift nothing, yet its vacuum step lies 0.26 ± 0.05 V from that of the stack with no layer, for an unknown cause. So the zero of these shifts is unsure by about that much, and those from the blank were mostly more negative than the measured ones. This layer's mean shift is negative from the blank and positive from the stack with no layer, so the calculation doesn't show which way it moves a threshold.", "threshold_shift_of_all_cells_V": {"mean": -0.048, "standard_error": 0.059, "cells": 126, "mean_from_the_stack_with_no_layer": 0.223}, "r2SCAN": {"vacuum_step_hafnia_less_silica_eV": -1.719, "slab_gap_eV": 3.398, "highest_filled_state_shares": {"O": 0.96, "Si": 0.03, "Hf": 0.0, "Ti": 0.0, "In": 0.01}, "lowest_empty_state_shares": {"O": 0.41, "Si": 0.03, "Hf": 0.05, "Ti": 0.26, "In": 0.26}, "threshold_shift_V": 0.72, "largest_force_left_eV_per_angstrom": 0.069, "dopants": {"In": {"effective_coordination_number": 4.78, "oxygen_bond_angstrom": 2.139, "share_of_its_oxygens_on_Si": 0.41, "share_of_its_oxygens_on_Hf": 0.47}, "Ti": {"effective_coordination_number": 4.34, "oxygen_bond_angstrom": 1.877, "share_of_its_oxygens_on_Si": 0.33, "share_of_its_oxygens_on_Hf": 0.56}}, "Si_O_Si_bridges": 41, "oxygens_on_one_Si": 14, "O_O_bonds": 0}, "structure_from_the_learned_potentials": {"cell_angstrom": [10.5, 10.5, 29.0], "elements": "O O Si Si Si Si O Si O O O Si O O O O O O O O Si Si Si Si O O O O O O O Si O O O O O O Si O Si O O O Si Si Si Si O O Si Si Si O O O Si O O O O O O Si Si Si O O O O O O Hf O O O Hf O Hf O O Hf Hf O Hf O O O O Hf O Hf Hf O O O O O O O O O O O O O O O O Hf O O Hf Hf O Hf O O O O Hf Hf Hf O Hf Hf Hf Hf O O O O O O Hf O O O O Hf Hf O O Hf Ti O O O O O Ti In O O O In In Ti O O O O O O Ti In", "tags": "0100001111100111010100100100001000100110110110111110111110110001001100001121112222212221222111221122212121111112122221121212122112112221121121211111111111111111111111", "positions_angstrom": [[1.488, 1.186, 6.991], [3.656, 1.401, 10.111], [5.208, 3.607, 6.335], [2.001, 6.512, 8.556], [0.108, 1.765, 7.685], [2.524, 10.424, 6.765], [8.241, 2.146, 11.055], [10.29, 8.972, 14.91], [2.346, 3.206, 16.454], [9.782, 9.84, 16.177], [5.774, 1.476, 11.6], [10.142, 4.735, 7.985], [2.964, 9.984, 8.283], [8.841, 7.191, 9.736], [4.552, 9.769, 10.525], [5.561, 6.885, 16.205], [0.076, 7.246, 5.191], [8.663, 5.264, 11.81], [6.92, 10.474, 6.203], [3.532, 0.332, 12.751], [5.449, 0.636, 6.537], [6.545, 5.991, 6.476], [0.068, 5.846, 15.227], [3.738, 6.014, 6.2], [5.057, 3.62, 7.951], [6.548, 3.631, 9.904], [7.717, 6.801, 5.72], [5.443, 2.107, 5.858], [2.614, 6.814, 5.367], [1.752, 9.341, 5.833], [2.358, 7.308, 9.909], [5.653, 4.68, 9.014], [9.348, 0.839, 7.176], [1.266, 7.563, 7.559], [6.462, 8.041, 10.285], [9.539, 5.99, 7.164], [3.376, 6.123, 7.785], [0.719, 8.734, 11.558], [9.865, 2.015, 10.88], [9.103, 8.836, 6.306], [4.367, 0.692, 11.435], [10.463, 1.842, 9.341], [10.342, 3.314, 7.205], [9.546, 9.367, 13.504], [6.743, 2.768, 11.248], [9.23, 7.217, 6.12], [9.615, 4.277, 12.729], [4.698, 8.233, 16.386], [4.685, 5.418, 10.057], [9.278, 4.652, 9.363], [9.925, 9.667, 11.942], [4.172, 0.146, 9.162], [1.488, 7.338, 11.307], [6.354, 3.767, 12.492], [10.454, 3.32, 11.698], [0.37, 6.192, 11.064], [9.372, 5.86, 10.466], [7.96, 9.428, 8.4], [10.36, 0.704, 11.702], [8.645, 9.41, 10.991], [6.523, 4.466, 5.909], [3.907, 4.44, 5.772], [3.986, 0.092, 6.017], [7.896, 8.543, 9.823], [1.427, 7.761, 5.943], [8.323, 10.082, 6.974], [3.702, 8.134, 17.741], [2.713, 7.078, 12.344], [5.176, 6.732, 6.009], [1.083, 5.178, 8.596], [6.45, 5.825, 8.127], [5.37, 0.556, 8.156], [7.67, 1.872, 19.67], [1.422, 1.087, 14.669], [7.641, 4.325, 21.987], [1.381, 9.006, 14.664], [2.431, 9.63, 18.593], [9.333, 5.734, 20.098], [7.642, 8.106, 23.366], [0.646, 6.859, 21.784], [4.141, 4.331, 21.996], [5.892, 5.442, 22.27], [4.14, 8.109, 23.371], [8.007, 8.252, 17.777], [5.892, 0.198, 22.278], [0.641, 4.33, 21.996], [9.391, 1.56, 23.758], [7.727, 3.239, 18.04], [2.39, 1.565, 23.766], [4.141, 2.861, 23.39], [5.892, 1.562, 23.756], [0.647, 7.122, 19.7], [7.652, 7.146, 19.631], [2.387, 5.717, 20.108], [2.392, 9.257, 23.802], [2.391, 4.01, 23.809], [0.72, 8.557, 18.204], [9.36, 8.264, 19.871], [9.388, 4.005, 23.808], [0.644, 9.584, 21.986], [4.134, 1.612, 21.803], [5.873, 8.291, 19.451], [2.39, 6.815, 23.749], [2.506, 2.981, 19.582], [7.64, 1.607, 21.801], [9.321, 2.237, 16.035], [9.391, 3.02, 19.994], [5.885, 5.84, 20.133], [7.632, 5.762, 18.09], [4.311, 2.721, 15.834], [3.854, 0.837, 15.474], [4.129, 6.86, 21.785], [9.432, 9.631, 18.216], [0.643, 8.107, 23.371], [5.893, 9.253, 23.798], [2.391, 0.203, 22.283], [7.641, 9.58, 21.979], [2.486, 8.237, 20.007], [3.812, 8.47, 15.042], [4.14, 9.584, 21.986], [0.71, 1.869, 16.331], [0.641, 2.86, 23.39], [4.259, 1.81, 19.671], [9.392, 6.81, 23.738], [0.638, 1.856, 19.706], [9.391, 5.441, 22.27], [2.391, 5.447, 22.275], [4.099, 6.92, 19.602], [5.926, 2.956, 20.016], [5.894, 4.007, 23.808], [7.405, 5.346, 14.842], [2.316, 0.479, 20.162], [5.89, 6.813, 23.736], [0.643, 1.612, 21.803], [7.641, 2.858, 23.386], [0.644, 5.691, 18.261], [9.555, 0.468, 19.957], [9.39, 9.25, 23.796], [0.016, 5.203, 13.724], [9.363, 4.457, 18.465], [9.393, 0.197, 22.279], [0.95, 0.633, 17.956], [7.64, 6.854, 21.782], [2.261, 4.433, 18.193], [5.886, 4.829, 13.861], [5.942, 0.474, 20.159], [4.661, 2.82, 17.775], [4.187, 4.471, 14.661], [8.746, 3.322, 13.709], [4.213, 0.2, 18.407], [8.148, 3.477, 15.399], [7.655, 6.886, 16.221], [5.73, 9.443, 16.704], [9.574, 4.93, 16.213], [5.189, 6.373, 13.113], [3.243, 6.507, 14.31], [5.944, 4.411, 18.476], [2.742, 10.374, 14.383], [0.439, 3.16, 18.07], [6.319, 3.07, 15.316], [9.771, 7.354, 15.261], [4.055, 5.421, 18.187], [7.613, 0.34, 18.273], [1.631, 6.016, 15.575], [6.002, 9.878, 18.459], [4.873, 7.106, 11.144]]}, "structure_after_r2SCAN": {"cell_angstrom": [10.5, 10.5, 29.0], "elements": "O O Si Si Si Si O Si O O O Si O O O O O O O O Si Si Si Si O O O O O O O Si O O O O O O Si O Si O O O Si Si Si Si O O Si Si Si O O O Si O O O O O O Si Si Si O O O O O O Hf O O O Hf O Hf O O Hf Hf O Hf O O O O Hf O Hf Hf O O O O O O O O O O O O O O O O Hf O O Hf Hf O Hf O O O O Hf Hf Hf O Hf Hf Hf Hf O O O O O O Hf O O O O Hf Hf O O Hf Ti O O O O O Ti In O O O In In Ti O O O O O O Ti In", "tags": "0100001111100111010100100100001000100110110110111110111110110001001100001121112222212221222111221122212121111112122221121212122112112221121121211111111111111111111111", "positions_angstrom": [[1.488, 1.186, 6.991], [3.744, 1.441, 10.092], [5.208, 3.607, 6.335], [2.001, 6.512, 8.556], [0.108, 1.765, 7.685], [2.524, 10.424, 6.765], [8.421, 2.242, 11.006], [10.575, 9.068, 14.702], [2.758, 3.495, 16.14], [10.1, 9.97, 15.923], [5.98, 1.507, 11.468], [10.142, 4.735, 7.985], [2.964, 9.984, 8.283], [8.907, 7.238, 9.719], [4.603, 9.797, 10.523], [5.985, 7.295, 15.877], [0.076, 7.246, 5.191], [8.86, 5.364, 11.849], [6.92, 10.474, 6.203], [3.817, 0.561, 12.758], [5.449, 0.636, 6.537], [6.545, 5.991, 6.476], [0.471, 5.965, 15.034], [3.738, 6.014, 6.2], [5.057, 3.62, 7.951], [6.642, 3.669, 9.837], [7.717, 6.801, 5.72], [5.443, 2.107, 5.858], [2.614, 6.814, 5.367], [1.752, 9.341, 5.833], [2.483, 7.354, 9.842], [5.653, 4.68, 9.014], [9.348, 0.839, 7.176], [1.266, 7.563, 7.559], [6.563, 8.119, 10.342], [9.539, 5.99, 7.164], [3.376, 6.123, 7.785], [0.897, 8.85, 11.429], [10.029, 2.095, 10.853], [9.103, 8.836, 6.306], [4.554, 0.776, 11.37], [10.566, 1.858, 9.32], [10.342, 3.314, 7.205], [9.717, 9.377, 13.359], [6.917, 2.821, 11.167], [9.23, 7.217, 6.12], [9.889, 4.37, 12.68], [5.121, 8.642, 16.054], [4.718, 5.413, 10.086], [9.315, 4.697, 9.388], [10.086, 9.748, 11.82], [4.172, 0.146, 9.162], [1.632, 7.432, 11.238], [6.583, 3.805, 12.425], [10.664, 3.408, 11.609], [0.496, 6.307, 10.984], [9.481, 5.934, 10.45], [7.96, 9.428, 8.4], [10.516, 0.79, 11.675], [8.796, 9.503, 10.895], [6.523, 4.466, 5.909], [3.907, 4.44, 5.772], [3.986, 0.092, 6.017], [7.977, 8.59, 9.816], [1.427, 7.761, 5.943], [8.323, 10.082, 6.974], [4.159, 8.524, 17.417], [2.892, 7.19, 12.247], [5.176, 6.732, 6.009], [1.083, 5.178, 8.596], [6.45, 5.825, 8.127], [5.37, 0.556, 8.156], [8.119, 2.248, 19.334], [1.56, 1.223, 14.358], [8.128, 4.752, 21.648], [1.654, 9.078, 14.422], [2.9, 10.028, 18.244], [9.815, 6.143, 19.782], [8.129, 8.532, 23.027], [1.134, 7.286, 21.446], [4.629, 4.757, 21.658], [6.379, 5.868, 21.932], [4.627, 8.535, 23.033], [8.335, 8.656, 17.514], [6.379, 0.624, 21.94], [1.129, 4.756, 21.658], [9.878, 1.987, 23.42], [8.143, 3.624, 17.61], [2.878, 1.991, 23.427], [4.628, 3.287, 23.051], [6.379, 1.989, 23.418], [1.131, 7.514, 19.365], [8.107, 7.532, 19.323], [2.86, 6.127, 19.768], [2.879, 9.684, 23.464], [2.878, 4.436, 23.471], [1.188, 8.937, 17.894], [9.818, 8.656, 19.545], [9.875, 4.432, 23.469], [1.131, 10.01, 21.648], [4.621, 2.038, 21.464], [6.309, 8.681, 19.161], [2.877, 7.241, 23.411], [2.977, 3.375, 19.244], [8.127, 2.034, 21.462], [9.711, 2.315, 15.972], [9.811, 3.41, 19.649], [6.35, 6.224, 19.791], [8.122, 6.136, 17.806], [4.676, 2.799, 15.618], [3.821, 0.945, 15.573], [4.617, 7.286, 21.447], [9.86, 9.987, 17.931], [1.13, 8.534, 23.032], [6.381, 9.68, 23.459], [2.879, 0.63, 21.945], [8.129, 10.006, 21.641], [2.969, 8.652, 19.671], [4.147, 8.757, 14.758], [4.627, 10.011, 21.648], [1.148, 2.183, 16.026], [1.128, 3.287, 23.052], [4.722, 2.194, 19.354], [9.88, 7.237, 23.4], [1.108, 2.236, 19.373], [9.879, 5.867, 21.932], [2.878, 5.874, 21.936], [4.556, 7.322, 19.267], [6.404, 3.36, 19.648], [6.382, 4.433, 23.47], [7.621, 5.384, 14.911], [2.786, 0.886, 19.817], [6.377, 7.24, 23.398], [1.13, 2.039, 21.465], [8.129, 3.285, 23.048], [1.097, 6.059, 17.953], [10.011, 0.869, 19.649], [9.877, 9.677, 23.457], [0.413, 5.314, 13.544], [9.842, 4.838, 18.165], [9.88, 0.624, 21.941], [1.373, 0.976, 17.638], [8.127, 7.28, 21.444], [2.716, 4.795, 17.815], [6.222, 4.983, 13.73], [6.455, 0.874, 19.83], [5.041, 3.192, 17.487], [4.609, 4.592, 14.565], [9.079, 3.462, 13.716], [4.72, 0.559, 18.149], [8.431, 3.501, 15.429], [8.038, 7.184, 15.947], [6.138, 9.87, 16.339], [10.038, 5.036, 16.002], [5.455, 6.506, 12.988], [3.628, 6.728, 14.177], [6.376, 4.811, 18.104], [2.91, 10.523, 14.266], [0.908, 3.529, 17.781], [6.675, 2.948, 15.181], [10.115, 7.447, 15.081], [4.504, 5.816, 17.835], [8.075, 0.728, 17.94], [2.033, 6.174, 15.399], [6.496, 10.225, 18.117], [4.913, 7.186, 11.03]]}, "run_times": ["melt and quench of 2 cells with the learned potential PET-MAD, 64 runs (166 atoms): 2,006 to 6,057 s each on 4 vCPUs (AMD EPYC, Intel Xeon).", "r²SCAN relaxation, 127 runs (166 atoms): 87 to 971 s each on 16 vCPUs (AMD EPYC, Intel Xeon).", "HSE06 single point, 4 runs (166 atoms): 554 to 1,938 s each on 16 vCPUs (AMD EPYC, Intel Xeon)."]}